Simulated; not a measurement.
{"material": "P6₄22 TaSi₂(10-10) on Cmcm Zr₃AlN(010)", "family": "joints between two conductors", "design": {"substrate": "Zr3AlN", "film": "TaSi2", "fit": 1}, "method": "One abrupt interface between two stoichiometric slabs in vacuum, at 0 K, with the film strained to the substrate. Indices are on the axes of each space group's standard setting. Each crystal was relaxed beforehand in r²SCAN+rVV10 in VASP. The learned potential PET-MAD ranked its faces and endings, and with D3 chose the arrangement, and but for magnetic metals and some other magnets set the film's thinning and inner displacements and each slab's far face, which DFT holds as they are. r²SCAN+rVV10 in our DFT code (PAW, 480 eV, dipole correction) relaxed up to 6 Å on each side of the interface, and the same atoms of each slab alone, for up to three pairs of endings. The values are those of the pair with the highest work of separation less the cost of its two cuts, which is the potential's less what the bare slabs gain in DFT.", "check_against_measurements": {"summary": "The works were compared with published values for 30 pairs. The 6 pairs of solid elements, whose values rest on estimated surface energies, were 0.27 J/m² off (root mean square), but the 24 of a metal on a carbide, nitride or boride, mostly measured as liquid drops and then raised by 28% (the median by which the solid metals' calculated surface energies exceed their liquids' measured surface tensions), were 1.3 J/m² too high on average, and their differences hardly beat predicting none (1.15 against 1.26 J/m²). The work functions of 41 faces, nearly all of elements, were 0.31 eV off, and 0.11 eV too low on average. Works between other compounds, and the distance, are unchecked. About a fifth of the library was added after this comparison: most of its magnets, ordered alloys and semimetals, every crystal of over 24 atoms, and those with Pr, Nd or a noble gas.", "properties": {"work of separation": {"bar": "missed, with an error in a change of 1.18 J/m², against a bar of 0.45 and 1.44 for predicting no change", "least_change_taken_as_resolved": "1.45 J/m²"}, "contact potential": {"bar": "missed, with an error in a change of 0.41 eV, against a bar of 0.30 and 0.82 for predicting no change", "least_change_taken_as_resolved": "0.45 eV"}}}, "warnings": ["Nothing tests how far the two crystals would react in time, or whether this interface could be grown. Other faces, endings or oxygen contents can give very different values."], "caution": "Some of these results are doubtful; see the notes after them.", "substrate": {"formula": "Zr3AlN", "space_group": "Cmcm", "lattice_lengths_A": [3.361, 11.527, 8.983], "face": "(010)", "cells_in_the_ending": 1, "outer_planes_before_relaxing": "Zr₂, Zr at 0.9 Å, N₂ at 1.5 Å, Zr at 2.0 Å", "on_the_relaxed_bare_face": "each element's outermost atom lies at a depth of 0.0 Å for Zr, 1.3 Å for N and 4.2 Å for Al", "bare_work_function_eV": 4.01}, "film": {"formula": "TaSi2", "space_group": "P6_422", "lattice_lengths_A": [4.767, 4.767, 6.553], "face": "(10-10)", "cells_in_the_ending": 1, "outer_planes_before_relaxing": "Si₂, Si at 0.7 Å, Ta₂ at 1.4 Å, Si at 2.2 Å", "on_the_relaxed_bare_face": "each element's outermost atom lies at a depth of 0.0 Å for Si and 1.3 Å for Ta", "note": "The lattice lengths are the unstrained crystal's, and the bare levels the strained film's.", "bare_work_function_eV": 4.6}, "fit": "4 cells of TaSi₂(10-10) on 4 of Zr₃AlN(010), with [1-210] along [10-1], in 120.8 Å² and 188 atoms; the film is strained by +0.6% and −3.9% in the plane and +1.1% along its normal", "values": {"work_of_separation_J_per_m2": 4.11, "shortest_distance_across_A": 2.61, "contact_potential_eV": 0.59}, "standard_errors": {"work_of_separation_J_per_m2": 0.09, "contact_potential_eV": 0.39, "shortest_distance_across_A": 0.02}, "definitions": {"work_of_separation_J_per_m2": "The energy to part the interface into two relaxed slabs, with the film still strained.", "shortest_distance_across_A": "The shortest distance between an atom of the substrate and one of the film.", "contact_potential_eV": "The film's work function less the substrate's, on the bare faces that join.", "standard_errors": "Rough allowances for tied endings, a field in a slab, charge in r²SCAN's bands or a semimetal's gap on the k-mesh. They aren't statistical, and leave out the method's own error."}, "search": ["the learned potential PET-MAD, with D3's dispersion, relaxed 48 placings of 6 pairs of endings, and has a work of separation of 4.27 J/m² for this one", "Zr₃AlN ends, before relaxing and in one cell of its face, in Zr₂, Zr at 0.9 Å, N₂ at 1.5 Å, Zr at 2.0 Å", "TaSi₂ ends, before relaxing and in one cell of its face, in Si₂, Si at 0.7 Å, Ta₂ at 1.4 Å, Si at 2.2 Å", "TaSi₂ is chiral, and the search may have laid it in either hand"], "other_endings": ["in the same DFT with TaSi₂ ending in Ta, Si₂ at 0.7 Å, Si at 1.3 Å, Ta₂ at 2.1 Å, which ranks 0.19 J/m² behind: contact potential −0.19 eV and work of separation 3.94 J/m², with a bare work function of 3.81 eV for TaSi₂ and Si–Zr nearest across (its joined cell's furthest atom, of Si, moved 1.62 Å; less sure, for a rearranged joined cell)", "in the same DFT with Zr₃AlN ending in Al₂, Zr₂ at 1.5 Å, Zr at 2.4 Å, N₂ at 2.9 Å and TaSi₂ ending in Ta, Si₂ at 0.7 Å, Si at 1.3 Å, Ta₂ at 2.1 Å, which ranks 0.93 J/m² behind: contact potential −0.30 eV and work of separation 3.20 J/m², with a bare work function of 4.11 eV for Zr₃AlN, a bare work function of 3.81 eV for TaSi₂ and Si–Al nearest across (its joined cell's furthest atom, of Al, moved 0.45 Å)", "another pair of endings ties with the first, in this ranking or in the potential's alone, so its values could have come first"], "bonding": "shortest distance across 2.61 Å (Si–Zr, the film's atom first); contacts within 1.17 times their covalent radii and 0.7 Å of both atoms' shortest: Si–Zr 31.5 per nm² at 2.61–3.13 Å, Ta–Zr 5.0 per nm² at 3.08–3.24 Å", "structure": {"cell_A": [[3.361, 8.983, 0.0], [-13.445, 0.0, 0.0], [0.0, 0.0, 38.4]], "symbols": "Al Al Zr Zr Zr N N Zr Zr Zr Al Al Zr Zr Zr N N Zr Zr Zr Al Al Zr Zr Zr N N Zr Zr Zr Al Al Zr Zr Zr N N Zr Zr Zr Al Al Zr Zr Zr N N Zr Zr Zr Al Al Zr Zr Zr N N Zr Zr Zr Al Al Zr Zr Zr N N Zr Zr Zr Al Al Zr Zr Zr N N Zr Zr Zr Ta Si Si Si Ta Ta Si Si Si Ta Si Si Si Ta Ta Si Si Si Ta Si Si Si Ta Ta Si Si Si Ta Si Si Si Ta Ta Si Si Si Ta Si Si Si Ta Ta Si Si Si Ta Si Si Si Ta Ta Si Si Si Ta Si Si Si Ta Ta Si Si Si Ta Si Si Si Ta Ta Si Si Si Ta Si Si Si Ta Ta Si Si Si Ta Si Si Si Ta Ta Si Si Si Ta Si Si Si Ta Ta Si Si Si Ta Si Si Si Ta Ta Si Si Si", "substrate_atoms": 80, "positions_from_the_learned_potential_A": [[-8.4, 6.73, 7.66], [-10.09, 2.25, 7.83], [-10.08, 8.58, 9.1], [-10.09, 4.89, 9.1], [-8.4, 2.24, 10.09], [-5.04, 8.97, 10.56], [-8.41, 4.5, 10.56], [-8.4, 6.74, 11.09], [-10.08, 0.37, 12.03], [-10.08, 4.12, 12.03], [-10.08, 6.74, 13.38], [-8.37, 2.26, 13.43], [-8.41, 8.55, 14.85], [-8.39, 4.97, 14.88], [-10.08, 2.29, 15.65], [-10.07, 0.07, 16.31], [-10.04, 4.51, 16.33], [-6.75, 6.82, 16.97], [-8.36, 0.69, 17.66], [-8.33, 4.06, 17.81], [-5.04, 6.73, 7.66], [-6.72, 2.25, 7.83], [-6.72, 8.58, 9.1], [-6.72, 4.89, 9.1], [-5.04, 2.24, 10.09], [-1.68, 8.97, 10.56], [-5.04, 4.5, 10.56], [-5.04, 6.74, 11.09], [-6.72, 0.37, 12.03], [-6.72, 4.12, 12.03], [-6.71, 6.75, 13.39], [-5.04, 2.25, 13.43], [-5.05, 8.6, 14.84], [-5.05, 4.9, 14.87], [-6.66, 2.3, 15.74], [-3.37, 8.98, 16.23], [-6.71, 4.59, 16.3], [-3.36, 6.73, 16.81], [-5.1, 0.02, 17.91], [-4.99, 4.48, 17.92], [-1.68, 6.73, 7.66], [-3.36, 2.25, 7.83], [-3.36, 8.58, 9.1], [-3.36, 4.89, 9.1], [-1.68, 2.24, 10.09], [1.68, 8.97, 10.56], [-1.68, 4.5, 10.56], [-1.68, 6.74, 11.09], [-3.36, 0.37, 12.03], [-3.36, 4.12, 12.03], [-3.36, 6.74, 13.41], [-1.71, 2.23, 13.43], [-1.68, 8.57, 14.86], [-1.67, 4.88, 14.84], [-3.42, 2.2, 15.74], [-0.01, 8.88, 16.3], [-3.35, 4.49, 16.23], [0.03, 6.66, 16.97], [-1.76, 0.43, 17.81], [-1.73, 3.8, 17.66], [1.68, 6.73, 7.66], [-0.0, 2.25, 7.83], [-0.0, 8.58, 9.1], [-0.0, 4.89, 9.1], [-11.76, 2.24, 10.09], [-8.4, 8.97, 10.56], [1.68, 4.5, 10.56], [1.68, 6.74, 11.09], [0.0, 0.37, 12.03], [-0.0, 4.12, 12.03], [-0.01, 6.73, 13.39], [-11.76, 2.24, 13.4], [1.67, 8.51, 14.88], [1.68, 4.93, 14.85], [-0.01, 2.21, 15.65], [3.31, 8.97, 16.33], [-0.02, 4.42, 16.32], [-10.08, 6.74, 17.05], [-11.79, 0.49, 17.67], [-11.74, 4.01, 17.67], [-1.26, 3.37, 30.74], [-5.5, 3.78, 30.47], [-2.91, 5.21, 30.47], [-2.11, 1.13, 29.82], [-4.79, 5.98, 28.96], [-3.62, 3.01, 28.96], [-1.27, 3.37, 28.13], [-2.81, 5.22, 27.59], [-5.6, 3.78, 27.59], [-0.42, 5.62, 26.85], [-4.78, 5.94, 26.24], [-3.63, 3.06, 26.24], [-1.26, 3.37, 25.58], [-5.6, 3.75, 24.82], [-2.81, 5.24, 24.82], [-0.41, 5.64, 24.05], [-3.67, 2.95, 23.42], [-4.76, 6.02, 23.46], [-1.26, 3.39, 22.82], [-5.69, 3.64, 22.03], [-2.74, 5.36, 22.17], [-2.1, 1.18, 21.25], [-4.76, 5.94, 20.81], [-3.62, 3.18, 20.77], [-1.24, 3.66, 20.27], [-2.69, 5.54, 19.34], [-6.31, 2.33, 18.51], [-8.83, 1.13, 30.74], [0.38, 1.53, 30.47], [-10.47, 2.96, 30.47], [-6.31, 7.86, 29.82], [1.09, 3.73, 28.96], [-11.18, 0.76, 28.96], [-8.83, 1.13, 28.13], [-10.37, 2.97, 27.59], [0.28, 1.53, 27.59], [-7.99, 3.37, 26.85], [1.1, 3.69, 26.24], [-11.19, 0.81, 26.24], [-8.83, 1.13, 25.58], [0.28, 1.5, 24.82], [-10.37, 3.0, 24.82], [-7.98, 3.36, 24.03], [-11.25, 0.67, 23.39], [1.16, 3.83, 23.39], [-8.83, 1.1, 22.82], [0.21, 1.46, 22.09], [-10.29, 3.04, 22.09], [-6.37, 7.8, 21.44], [1.2, 3.76, 20.71], [-11.28, 0.74, 20.7], [-8.85, 0.84, 20.27], [-10.15, 2.66, 19.3], [0.06, 1.83, 19.3], [0.42, 7.86, 30.74], [-3.82, 8.27, 30.47], [-4.59, 0.72, 30.47], [-0.43, 5.62, 29.82], [-6.47, 1.49, 28.96], [-1.94, 7.5, 28.96], [0.41, 7.87, 28.13], [-4.49, 0.72, 27.59], [-3.92, 8.27, 27.59], [-2.1, 1.13, 26.85], [-6.46, 1.45, 26.24], [-1.95, 7.55, 26.24], [0.42, 7.87, 25.58], [-3.92, 8.24, 24.82], [-4.49, 0.75, 24.82], [-2.11, 1.14, 24.03], [-1.96, 7.47, 23.47], [-6.42, 1.55, 23.42], [0.42, 7.89, 22.71], [-3.98, 8.12, 22.16], [-4.39, 0.86, 22.03], [-0.35, 5.69, 21.43], [-6.47, 1.32, 20.77], [-1.96, 7.54, 20.81], [0.29, 7.95, 19.74], [-3.78, 2.16, 18.52], [-4.03, 7.93, 19.34], [-7.15, 5.62, 30.74], [2.06, 6.02, 30.47], [-8.79, 7.45, 30.47], [-7.99, 3.37, 29.82], [2.77, 8.22, 28.96], [-9.5, 5.25, 28.96], [-7.15, 5.62, 28.13], [-8.69, 7.46, 27.59], [1.96, 6.02, 27.59], [-6.31, 7.86, 26.85], [2.79, 8.18, 26.24], [-9.51, 5.3, 26.24], [-7.15, 5.62, 25.58], [1.96, 6.0, 24.82], [-8.69, 7.49, 24.82], [-6.32, 7.85, 24.05], [-9.54, 5.19, 23.39], [2.81, 8.29, 23.39], [-7.15, 5.6, 22.71], [1.98, 5.98, 22.04], [-8.71, 7.51, 22.04], [-7.99, 3.33, 21.24], [2.85, 8.27, 20.5], [-9.57, 5.21, 20.5], [-7.01, 5.53, 19.74], [-8.4, 7.38, 19.24], [1.67, 6.1, 19.24]], "relaxed_positions_A": [[-8.4, 6.73, 7.66], [-10.09, 2.25, 7.83], [-10.08, 8.58, 9.1], [-10.09, 4.89, 9.1], [-8.4, 2.24, 10.09], [-5.04, 8.97, 10.56], [-8.41, 4.5, 10.56], [-8.4, 6.74, 11.09], [-10.08, 0.37, 12.03], [-10.08, 4.12, 12.03], [-10.08, 6.74, 13.39], [-8.39, 2.26, 13.46], [-8.39, 8.56, 14.88], [-8.41, 4.93, 14.89], [-10.09, 2.3, 15.75], [-10.05, 0.07, 16.33], [-10.06, 4.52, 16.34], [-6.72, 6.81, 16.93], [-8.32, 0.69, 17.66], [-8.31, 4.11, 17.82], [-5.04, 6.73, 7.66], [-6.72, 2.25, 7.83], [-6.72, 8.58, 9.1], [-6.72, 4.89, 9.1], [-5.04, 2.24, 10.09], [-1.68, 8.97, 10.56], [-5.04, 4.5, 10.56], [-5.04, 6.74, 11.09], [-6.72, 0.37, 12.03], [-6.72, 4.12, 12.03], [-6.72, 6.75, 13.4], [-5.04, 2.24, 13.44], [-5.05, 8.62, 14.83], [-5.04, 4.87, 14.86], [-6.66, 2.31, 15.75], [-3.36, 8.99, 16.23], [-6.71, 4.61, 16.29], [-3.36, 6.74, 16.74], [-5.1, -0.04, 17.94], [-4.98, 4.53, 17.94], [-1.68, 6.73, 7.66], [-3.36, 2.25, 7.83], [-3.36, 8.58, 9.1], [-3.36, 4.89, 9.1], [-1.68, 2.24, 10.09], [1.68, 8.97, 10.56], [-1.68, 4.5, 10.56], [-1.68, 6.74, 11.09], [-3.36, 0.37, 12.03], [-3.36, 4.12, 12.03], [-3.36, 6.74, 13.41], [-1.7, 2.23, 13.46], [-1.68, 8.6, 14.86], [-1.67, 4.86, 14.83], [-3.42, 2.18, 15.75], [-0.02, 8.86, 16.29], [-3.36, 4.48, 16.23], [0.0, 6.66, 16.93], [-1.78, 0.38, 17.82], [-1.76, 3.8, 17.66], [1.68, 6.73, 7.66], [-0.0, 2.25, 7.83], [-0.0, 8.58, 9.1], [-0.0, 4.89, 9.1], [-11.76, 2.24, 10.09], [-8.4, 8.97, 10.56], [1.68, 4.5, 10.56], [1.68, 6.74, 11.09], [0.0, 0.37, 12.03], [-0.0, 4.12, 12.03], [-0.0, 6.73, 13.4], [-11.76, 2.24, 13.46], [1.69, 8.55, 14.89], [1.67, 4.91, 14.88], [0.01, 2.19, 15.75], [3.34, 8.95, 16.34], [-0.04, 4.42, 16.33], [-10.08, 6.74, 17.04], [-11.77, 0.48, 17.72], [-11.76, 4.01, 17.72], [-1.26, 3.37, 30.84], [-5.5, 3.78, 30.56], [-2.9, 5.21, 30.57], [-2.1, 1.13, 29.91], [-4.79, 5.98, 29.05], [-3.62, 3.01, 29.05], [-1.26, 3.37, 28.22], [-2.81, 5.21, 27.69], [-5.6, 3.78, 27.69], [-0.42, 5.62, 26.95], [-4.77, 5.94, 26.33], [-3.63, 3.06, 26.33], [-1.26, 3.37, 25.67], [-5.6, 3.75, 24.91], [-2.8, 5.24, 24.91], [-0.41, 5.63, 24.12], [-3.68, 2.94, 23.47], [-4.76, 6.02, 23.52], [-1.26, 3.38, 22.87], [-5.68, 3.63, 22.11], [-2.71, 5.37, 22.23], [-2.11, 1.15, 21.42], [-4.73, 5.91, 20.87], [-3.61, 3.18, 20.78], [-1.22, 3.7, 20.26], [-2.62, 5.66, 19.29], [-6.29, 2.35, 18.52], [-8.82, 1.12, 30.84], [0.38, 1.53, 30.56], [-10.47, 2.96, 30.57], [-6.31, 7.86, 29.91], [1.09, 3.73, 29.05], [-11.18, 0.76, 29.05], [-8.83, 1.13, 28.22], [-10.37, 2.97, 27.69], [0.28, 1.53, 27.69], [-7.98, 3.37, 26.95], [1.11, 3.69, 26.33], [-11.19, 0.81, 26.33], [-8.82, 1.13, 25.67], [0.28, 1.5, 24.91], [-10.37, 2.99, 24.91], [-7.98, 3.36, 24.1], [-11.25, 0.67, 23.46], [1.16, 3.82, 23.46], [-8.83, 1.12, 22.87], [0.21, 1.44, 22.15], [-10.29, 3.05, 22.15], [-6.36, 7.77, 21.48], [1.2, 3.73, 20.75], [-11.29, 0.77, 20.75], [-8.86, 0.8, 20.26], [-10.11, 2.6, 19.26], [0.02, 1.89, 19.25], [0.42, 7.86, 30.84], [-3.82, 8.27, 30.56], [-4.58, 0.71, 30.57], [-0.42, 5.62, 29.91], [-6.47, 1.49, 29.05], [-1.94, 7.5, 29.05], [0.42, 7.86, 28.22], [-4.49, 0.72, 27.69], [-3.92, 8.27, 27.69], [-2.1, 1.12, 26.95], [-6.46, 1.45, 26.33], [-1.95, 7.55, 26.33], [0.42, 7.86, 25.67], [-3.92, 8.24, 24.91], [-4.48, 0.75, 24.91], [-2.1, 1.13, 24.1], [-1.96, 7.46, 23.52], [-6.41, 1.56, 23.47], [0.43, 7.89, 22.81], [-4.01, 8.11, 22.23], [-4.41, 0.87, 22.11], [-0.36, 5.7, 21.48], [-6.47, 1.31, 20.78], [-2.0, 7.57, 20.87], [0.27, 7.94, 19.77], [-3.79, 2.14, 18.53], [-4.11, 7.82, 19.29], [-7.14, 5.62, 30.84], [2.06, 6.02, 30.56], [-8.79, 7.45, 30.57], [-7.99, 3.37, 29.91], [2.77, 8.22, 29.05], [-9.5, 5.25, 29.05], [-7.15, 5.62, 28.22], [-8.69, 7.46, 27.69], [1.96, 6.02, 27.69], [-6.3, 7.86, 26.95], [2.79, 8.18, 26.33], [-9.51, 5.3, 26.33], [-7.14, 5.62, 25.67], [1.96, 5.99, 24.91], [-8.69, 7.49, 24.91], [-6.31, 7.85, 24.12], [-9.56, 5.18, 23.45], [2.83, 8.3, 23.45], [-7.15, 5.59, 22.81], [1.96, 5.96, 22.11], [-8.69, 7.52, 22.11], [-7.98, 3.34, 21.42], [2.84, 8.24, 20.56], [-9.57, 5.24, 20.56], [-7.0, 5.54, 19.77], [-8.41, 7.33, 19.23], [1.69, 6.14, 19.23]], "largest_force_eV_per_A": 0.056}, "notes_on_the_results": {"warnings": ["The joined cell has rearranged, moving an atom of Si in TaSi₂ by 1.8 Å, and another search could end elsewhere.", "The crystals have begun to react or mix, and the values include that. These atoms have lost at least half of their shortest bonds to their own crystal, and are bonded to the other: 2 Si of TaSi₂ (from Ta to Zr)."]}, "run_times": ["structure search with the learned potential PET-MAD and D3 (188 atoms): 542 s on 16 vCPUs (AMD EPYC).", "r²SCAN+rVV10 relaxation of a slab in our DFT code, 7 runs (80 to 188 atoms): 83 to 648 s each on 16 vCPUs (AMD EPYC).", "r²SCAN+rVV10 single point of a slab in our DFT code, 3 runs (188 atoms): 230 to 593 s each on 60 vCPUs (Intel Xeon).", "r²SCAN+rVV10 single point of a slab in our DFT code, 4 runs (80 to 108 atoms): 101 to 167 s each on 16 vCPUs (AMD EPYC)."]}